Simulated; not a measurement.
{"formula": "V3MoRh6", "space_group": "P2_1/m", "property": "Bader charges", "method": {"name": "r²SCAN, with Bader's analysis of the density", "program": "our DFT code", "known_error": "In our tests on over 100 crystals, our DFT code's and VASP's mean charges of an element differed by 0.01 e in the median, and by about 0.3 e at most, in perchlorates, where our DFT code's match a calculation with all the electrons."}, "notes": ["Sites are numbered by element in the order of the structure's list, and are given only where an element's atoms differ by 0.05 e or more.", "A Bader charge is not an oxidation state: in a salt it's usually smaller, and in an alloy it also counts how the atoms share the space.", "Our own script averages the atoms' charges, and gives any maximum of the density on a bond between two like atoms of a non-metal or metalloid to those atoms.", "Electrons between the atoms, as in an electride, count as an atom's unless the density has a maximum there.", "The remaining notes are on the crystal's structure and ground state.", "r²SCAN can give a metal moments that are too large, or that the real one lacks, and can choose the wrong order."], "values": {"mean_charges_e": {"V": 1.14, "Mo": 0.59, "Rh": -0.67}, "charges_of_unlike_sites_e": {"V1": 1.08, "V2": 1.22, "V3": 1.13, "Rh1": -0.77, "Rh2": -0.77, "Rh3": -0.7, "Rh4": -0.41, "Rh5": -0.57, "Rh6": -0.81}, "mean_basin_volumes_Å3": {"V": 9.6, "Mo": 13.4, "Rh": 15.8}}, "structure": {"cell": {"a": 7.178, "b": 4.313, "c": 9.392, "beta": 109.24}, "sites": [["V", "2e", 0.0871, 0.25, 0.2308], ["V", "2e", 0.3031, 0.25, 0.0296], ["V", "2e", 0.6956, 0.25, 0.6287], ["Mo", "2e", 0.8994, 0.25, 0.4319], ["Rh", "2e", 0.0945, 0.25, 0.735], ["Rh", "2e", 0.3009, 0.25, 0.5307], ["Rh", "2e", 0.4869, 0.25, 0.3247], ["Rh", "2e", 0.4972, 0.25, 0.8331], ["Rh", "2e", 0.6968, 0.25, 0.1287], ["Rh", "2e", 0.8911, 0.25, 0.9293]], "relaxed_in": "r²SCAN", "starting_structure": "a calculated one from the Alexandria database"}, "ground_state": {"method": "r²SCAN", "program": "our DFT code", "energy_above_hull_meV_per_atom": 30, "magnetic_order": "antiferromagnetic"}, "run_times": {"this_property": ["Our DFT code, r²SCAN single point with Bader charges (40 atoms, 168 k-points, spin-polarised): 6.0 min on 16 vCPUs (Intel Xeon)."]}}